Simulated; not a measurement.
{"material": "amorphous SiO₂/largely crystalline HfO₂ with an oxide layer of Zr", "family": "dipole layers between amorphous silica and largely crystalline hafnia", "design": {"dopant": "Zr", "codopant": null, "share": 50}, "added_cations_1e14_per_cm2": {"Zr": 7.26}, "method": "Learned potentials made this structure. NEP89 quenched the two films, and PET-MAD relaxed them, and then, with every mass set to 25 u, melted the middle of the stack at 5000 K, held it at 3200 K for 4.5 ps, cooled it to 1400 K in 9 ps and then to 100 K, and relaxed it. r²SCAN at 500 eV (PAW, Γ point, dipole correction) then relaxed it for up to 12 steps, towards 0.12 eV/Å. Atoms tagged 0 stayed where the potentials put them, and those tagged 2 moved as one body. The undoped stacks' and crystalline oxides' values were calculated beforehand in the DFT code, with the same PAW files. A threshold shift is the vacuum step of a blank, which is the same stack with a layer of HfO₂, less this stack's.", "check_against_measurements": "This method missed its check: for six elements, differences between mean shifts were 0.32 V off, where 0.25 was allowed and predicting no change gives 0.44. That supports a large change's direction, and not its size. The other quantities are unchecked. No measured shift was compared for Zr.", "limits": "There is no silicon channel, gate metal or fixed charge, and the layer was put at the interface by hand. The potentials have no explicit long-range electrostatics. PET-MAD's energies favour large dipoles more than r²SCAN's do, so it probably exaggerates differences between layers. The slab's free faces can set its gap. The melt's height is fixed by an assumed volume for each oxide, which the added thickness mostly repeats.", "note": "This is one small glass. Its step scatters from glass to glass by 0.6 to 1.2 V, depending on the layer, so only the mean of many is a prediction. A state's shares are as the DFT code divides it among the atoms, and another division would give other shares.", "zero_of_the_shifts": "The blank only adds HfO₂ to HfO₂, which should shift nothing, yet its vacuum step lies 0.26 ± 0.05 V from that of the stack with no layer, for an unknown cause. So the zero of these shifts is unsure by about that much, and those from the blank were mostly more negative than the measured ones. This layer's mean shift is negative from the blank and positive from the stack with no layer, so the calculation doesn't show which way it moves a threshold.", "threshold_shift_of_all_cells_V": {"mean": -0.075, "standard_error": 0.065, "cells": 125, "mean_from_the_stack_with_no_layer": 0.199}, "r2SCAN": {"vacuum_step_hafnia_less_silica_eV": -0.292, "slab_gap_eV": 2.395, "highest_filled_state_shares": {"O": 0.96, "Si": 0.0, "Hf": 0.04, "Zr": 0.0}, "lowest_empty_state_shares": {"O": 0.48, "Si": 0.52, "Hf": 0.0, "Zr": 0.0}, "threshold_shift_V": -0.878, "largest_force_left_eV_per_angstrom": 0.286, "dopants": {"Zr": {"effective_coordination_number": 4.88, "oxygen_bond_angstrom": 2.051, "share_of_its_oxygens_on_Si": 0.34, "share_of_its_oxygens_on_Hf": 0.59}}, "Si_O_Si_bridges": 42, "oxygens_on_one_Si": 12, "O_O_bonds": 0}, "structure_from_the_learned_potentials": {"cell_angstrom": [10.5, 10.5, 29.0], "elements": "O O O O O Si Si O O O O O O O Si O O Si O O O Si Si Si Si O O Si O O O Si O Si O O O O O O O Si O O O Si O Si O O Si Si O O Si O Si O O Si Si O O O Si O Si O O Si O Si Hf Hf Hf Hf Hf O O O O Hf O O Hf O Hf Hf Hf O O O O Hf O Hf O O O O O O O O O O O O O O O Hf Hf O Hf O Hf O O O Hf O Hf O O O O Hf O Hf O Hf Hf Hf O O O O O O O O O Hf O O O O O O Zr O O O Zr Zr O Zr Zr O Zr O O O Zr Zr O O", "tags": "111011110011111000011110100010110000011011011000010000010010110001100001212121212122212122111222111222212211211212212212111122111111212212212211111111111111111111111111", "positions_angstrom": [[3.29, 0.745, 12.941], [2.584, 7.74, 10.701], [2.275, 4.441, 10.016], [6.349, 4.383, 5.807], [6.294, 6.468, 9.25], [2.778, 7.329, 12.307], [10.098, 6.22, 16.415], [4.29, 7.089, 12.846], [3.03, 7.819, 6.159], [0.044, 4.913, 8.537], [10.095, 0.258, 10.062], [10.095, 4.155, 12.235], [9.341, 7.287, 12.727], [5.849, 5.295, 11.482], [2.141, 0.632, 11.816], [4.617, 9.996, 6.328], [5.6, 1.878, 5.813], [1.66, 4.864, 8.594], [2.139, 3.711, 7.561], [1.935, 5.97, 12.554], [7.288, 7.695, 11.182], [5.814, 3.668, 11.747], [2.503, 8.923, 9.572], [7.954, 4.515, 6.071], [6.942, 6.169, 10.725], [3.749, 8.804, 8.508], [10.024, 2.492, 7.493], [2.183, 3.877, 5.94], [6.036, 2.818, 10.308], [4.959, 3.397, 7.886], [0.716, 0.138, 12.393], [8.874, 3.998, 11.232], [3.728, 3.622, 5.51], [8.817, 10.15, 6.207], [9.662, 0.844, 5.476], [1.021, 2.878, 5.345], [1.15, 9.013, 8.506], [5.753, 3.113, 13.303], [8.379, 5.445, 10.596], [2.187, 6.271, 7.998], [3.663, 1.426, 18.151], [2.934, 3.098, 10.648], [5.723, 0.973, 8.286], [9.567, 8.291, 9.954], [2.547, 10.261, 10.486], [6.803, 7.678, 8.358], [1.872, 5.429, 5.532], [10.202, 9.527, 8.99], [5.679, 7.827, 7.189], [1.804, 2.181, 11.328], [5.149, 3.364, 6.259], [10.038, 2.383, 5.865], [9.385, 9.998, 7.708], [8.171, 4.303, 7.686], [5.798, 0.552, 6.704], [3.648, 2.114, 9.581], [9.48, 3.697, 8.435], [8.848, 3.365, 5.325], [8.969, 1.62, 12.206], [4.233, 8.568, 6.994], [8.861, 8.124, 11.43], [9.171, 3.124, 9.895], [7.244, 10.468, 6.324], [8.555, 5.945, 5.554], [9.135, 7.288, 6.274], [4.039, 3.494, 11.776], [5.156, 2.302, 9.053], [8.223, 7.359, 7.633], [0.26, 7.228, 6.452], [1.817, 6.752, 6.487], [8.934, 8.699, 5.472], [9.777, 0.384, 11.678], [0.898, 1.347, 23.239], [10.258, 4.875, 19.481], [3.492, 3.098, 22.154], [10.155, 8.206, 19.594], [8.741, 6.597, 22.131], [3.751, 3.122, 20.085], [2.376, 4.846, 21.858], [1.039, 3.156, 19.927], [7.621, 4.848, 21.846], [2.427, 10.315, 18.26], [4.863, 3.102, 23.627], [7.305, 10.092, 23.664], [6.157, 1.346, 23.25], [2.292, 3.358, 14.159], [3.493, 6.599, 22.151], [7.274, 6.671, 17.476], [8.739, 10.097, 22.13], [2.05, 3.095, 23.675], [9.594, 1.694, 14.824], [7.573, 3.6, 12.116], [1.268, 4.731, 17.924], [6.158, 4.847, 23.247], [10.108, 3.097, 23.606], [0.902, 4.845, 23.241], [8.719, 8.255, 18.2], [6.098, 2.904, 19.178], [6.074, 6.338, 15.917], [4.902, 1.354, 21.669], [4.903, 8.348, 21.667], [7.306, 6.597, 23.662], [2.048, 6.598, 23.668], [3.671, 10.1, 20.018], [7.622, 8.347, 21.843], [10.15, 1.351, 21.649], [6.194, 8.639, 17.532], [3.826, 4.732, 18.03], [10.15, 8.351, 21.651], [9.296, 5.547, 17.675], [1.096, 1.607, 17.922], [6.159, 8.345, 23.246], [7.822, 2.26, 13.834], [7.306, 3.098, 23.664], [0.902, 8.348, 23.238], [3.764, 6.576, 19.89], [3.491, 10.1, 22.15], [4.862, 10.1, 23.622], [10.445, 9.218, 14.925], [2.047, 10.098, 23.671], [4.949, 8.361, 19.415], [1.032, 6.741, 19.432], [5.084, 1.282, 19.587], [4.243, 9.229, 15.329], [10.109, 6.598, 23.605], [4.862, 6.599, 23.627], [3.115, 6.856, 15.83], [7.721, 10.016, 18.3], [9.062, 6.494, 20.114], [5.247, 4.856, 19.472], [9.055, 3.155, 19.906], [2.422, 3.136, 18.506], [8.739, 3.098, 22.131], [10.216, 1.486, 19.513], [2.374, 1.35, 21.856], [10.15, 4.846, 21.653], [0.842, 9.917, 19.347], [2.377, 8.351, 21.858], [4.9, 4.852, 21.668], [8.926, 10.161, 20.033], [10.106, 10.103, 23.604], [7.621, 1.347, 21.853], [4.624, 2.584, 15.794], [6.084, 10.073, 15.682], [0.153, 5.308, 15.218], [1.735, 10.24, 16.347], [6.6, 4.805, 17.881], [6.21, 10.066, 19.705], [8.808, 9.609, 12.133], [9.098, 1.002, 17.86], [10.129, 0.457, 16.124], [0.777, 7.311, 16.807], [6.529, 0.844, 14.265], [8.208, 9.899, 16.042], [1.966, 8.535, 15.312], [3.959, 2.387, 13.937], [6.219, 6.75, 19.324], [4.871, 7.34, 14.769], [2.533, 6.424, 17.993], [2.151, 8.422, 13.346], [6.234, 2.991, 16.906], [8.771, 6.996, 15.777], [3.31, 8.443, 18.073], [6.302, 0.889, 17.365], [0.96, 4.647, 13.559], [8.694, 8.419, 14.373], [7.551, 3.262, 15.55], [6.655, 8.514, 14.434]]}, "structure_after_r2SCAN": {"cell_angstrom": [10.5, 10.5, 29.0], "elements": "O O O O O Si Si O O O O O O O Si O O Si O O O Si Si Si Si O O Si O O O Si O Si O O O O O O O Si O O O Si O Si O O Si Si O O Si O Si O O Si Si O O O Si O Si O O Si O Si Hf Hf Hf Hf Hf O O O O Hf O O Hf O Hf Hf Hf O O O O Hf O Hf O O O O O O O O O O O O O O O Hf Hf O Hf O Hf O O O Hf O Hf O O O O Hf O Hf O Hf Hf Hf O O O O O O O O O Hf O O O O O O Zr O O O Zr Zr O Zr Zr O Zr O O O Zr Zr O O", "tags": "111011110011111000011110100010110000011011011000010000010010110001100001212121212122212122111222111222212211211212212212111122111111212212212211111111111111111111111111", "positions_angstrom": [[3.151, 0.746, 12.919], [2.486, 7.621, 10.529], [2.261, 4.418, 10.002], [6.349, 4.383, 5.807], [6.226, 6.176, 8.783], [2.562, 7.22, 12.124], [9.691, 6.155, 16.081], [4.059, 6.952, 12.663], [3.03, 7.819, 6.159], [0.044, 4.913, 8.537], [10.037, 0.286, 10.0], [10.001, 4.13, 12.079], [8.434, 7.238, 12.314], [5.709, 5.375, 11.232], [2.006, 0.604, 11.808], [4.617, 9.996, 6.328], [5.6, 1.878, 5.813], [1.66, 4.864, 8.594], [2.139, 3.711, 7.561], [1.69, 5.887, 12.377], [7.105, 7.874, 10.099], [5.707, 3.772, 11.677], [2.471, 8.9, 9.538], [7.954, 4.515, 6.071], [6.783, 6.016, 10.265], [3.749, 8.804, 8.508], [10.024, 2.492, 7.493], [2.183, 3.877, 5.94], [5.961, 2.826, 10.3], [4.959, 3.397, 7.886], [0.525, 0.193, 12.345], [8.751, 4.018, 11.133], [3.728, 3.622, 5.51], [8.817, 10.15, 6.207], [9.662, 0.844, 5.476], [1.021, 2.878, 5.345], [1.15, 9.013, 8.506], [5.639, 3.39, 13.285], [8.262, 5.43, 10.381], [2.187, 6.271, 7.998], [3.194, 1.336, 17.771], [2.866, 3.041, 10.595], [5.723, 0.973, 8.286], [9.611, 8.257, 9.864], [2.464, 10.186, 10.522], [6.803, 7.678, 8.358], [1.872, 5.429, 5.532], [10.202, 9.527, 8.99], [5.679, 7.827, 7.189], [1.708, 2.145, 11.246], [5.149, 3.364, 6.259], [10.038, 2.383, 5.865], [9.385, 9.998, 7.708], [8.171, 4.303, 7.686], [5.798, 0.552, 6.704], [3.596, 2.059, 9.533], [9.48, 3.697, 8.435], [8.848, 3.365, 5.325], [8.707, 1.608, 12.073], [4.233, 8.568, 6.994], [8.549, 8.213, 11.072], [9.089, 3.087, 9.851], [7.244, 10.468, 6.324], [8.555, 5.945, 5.554], [9.135, 7.288, 6.274], [3.959, 3.471, 11.716], [5.113, 2.288, 9.039], [8.223, 7.359, 7.633], [0.26, 7.228, 6.452], [1.817, 6.752, 6.487], [8.934, 8.699, 5.472], [9.61, 0.427, 11.581], [0.44, 1.268, 22.861], [9.826, 4.792, 19.126], [3.034, 3.018, 21.776], [9.726, 8.114, 19.235], [8.283, 6.518, 21.752], [3.302, 3.042, 19.692], [1.918, 4.767, 21.48], [0.601, 3.05, 19.534], [7.163, 4.769, 21.468], [1.989, 10.222, 17.924], [4.405, 3.022, 23.249], [6.847, 10.012, 23.286], [5.699, 1.266, 22.872], [2.203, 3.289, 14.086], [3.035, 6.52, 21.773], [6.902, 6.597, 17.229], [8.281, 10.018, 21.752], [1.592, 3.016, 23.297], [9.339, 1.647, 14.587], [7.45, 3.708, 12.036], [0.826, 4.654, 17.57], [5.7, 4.768, 22.869], [9.65, 3.018, 23.228], [0.444, 4.765, 22.862], [8.318, 8.204, 17.808], [5.689, 2.818, 18.933], [5.744, 6.246, 15.654], [4.445, 1.274, 21.29], [4.445, 8.268, 21.289], [6.848, 6.518, 23.283], [1.59, 6.518, 23.289], [3.218, 10.032, 19.642], [7.164, 8.267, 21.465], [9.692, 1.271, 21.271], [5.784, 8.572, 17.178], [3.378, 4.676, 17.693], [9.692, 8.272, 21.273], [8.88, 5.481, 17.324], [0.613, 1.501, 17.528], [5.701, 8.265, 22.867], [7.545, 2.287, 13.701], [6.848, 3.019, 23.285], [0.444, 8.269, 22.86], [3.309, 6.503, 19.537], [3.033, 10.021, 21.772], [4.404, 10.021, 23.244], [10.033, 9.111, 14.572], [1.589, 10.019, 23.293], [4.498, 8.288, 19.074], [0.586, 6.649, 19.099], [4.636, 1.191, 19.206], [3.817, 9.162, 15.121], [9.651, 6.519, 23.227], [4.404, 6.52, 23.249], [2.688, 6.739, 15.518], [7.275, 9.934, 17.995], [8.59, 6.415, 19.713], [4.786, 4.772, 19.143], [8.603, 3.087, 19.512], [1.989, 3.054, 18.114], [8.281, 3.019, 21.753], [9.756, 1.422, 19.145], [1.916, 1.27, 21.478], [9.692, 4.766, 21.275], [0.375, 9.833, 18.96], [1.919, 8.272, 21.479], [4.442, 4.773, 21.29], [8.482, 10.083, 19.665], [9.648, 10.024, 23.226], [7.163, 1.267, 21.474], [4.476, 2.708, 15.722], [5.632, 10.036, 15.397], [-0.189, 5.228, 14.932], [1.318, 10.134, 16.015], [6.252, 4.726, 17.66], [5.76, 9.964, 19.391], [8.573, 9.636, 11.85], [8.588, 0.976, 17.511], [9.768, 0.368, 15.867], [0.348, 7.255, 16.492], [6.028, 0.984, 14.071], [7.786, 9.867, 15.669], [1.553, 8.437, 15.017], [3.935, 2.402, 13.858], [5.754, 6.692, 18.988], [4.498, 7.257, 14.597], [2.101, 6.334, 17.682], [1.889, 8.366, 13.06], [6.136, 2.896, 16.766], [8.377, 6.91, 15.41], [2.862, 8.358, 17.72], [5.846, 0.787, 17.128], [0.845, 4.522, 13.445], [8.222, 8.382, 14.12], [7.456, 3.254, 15.4], [6.188, 8.528, 14.126]]}, "run_times": ["melt and quench of 2 cells with the learned potential PET-MAD, 64 runs (168 atoms): 2,068 to 5,684 s each on 4 vCPUs (AMD EPYC, Intel Xeon).", "r²SCAN relaxation, 127 runs (168 atoms): 86 to 1,013 s each on 16 vCPUs (AMD EPYC, Intel Xeon).", "HSE06 single point, 4 runs (168 atoms): 453 to 601 s each on 16 vCPUs (AMD EPYC)."]}